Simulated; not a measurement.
{"formula": "SrCa(SO4)2", "space_group": "P-3m1", "property": "band gap under pressure", "method": {"name": "r²SCAN, from cells of slightly less and more volume with the shape and atoms relaxed, at 0 K", "program": "dft", "known_error": "In our tests of r²SCAN on nine mostly stiff crystals without moments, the gap's dE/d ln V was on average 1.0 eV from the measured one and its dE/dP 7 meV per GPa, though a soft crystal's error per GPa can be many times that."}, "notes": ["The remaining notes are on the crystal's structure and ground state.", "The gap in r²SCAN is typically 20 to 30% too narrow, by our tests."], "values": {"gap_slope_with_pressure_meV_per_GPa": 24.3, "gap_slope_with_log_volume_eV": -1.54, "least_direct_gap_slope_with_log_volume_eV": -1.54, "hydrostatic_bulk_modulus_GPa": 63.4}, "structure": {"cell": {"a": 5.276, "c": 7.378}, "sites": [["Sr", "1a", 0, 0, 0], ["Ca", "1b", 0, 0, 0.5], ["S", "2d", "1/3", "2/3", 0.2139], ["O", "2d", "1/3", "2/3", 0.0147], ["O", "6i", 0.1807, 0.8193, 0.2812]], "relaxed_in": "r²SCAN", "starting_structure": "a calculated one from the Alexandria database"}, "ground_state": {"method": "r²SCAN", "program": "dft", "energy_above_hull_meV_per_atom": 48, "band_gap_eV": 5.95, "magnetic_order": "none"}, "notes_on_the_results": {"notes": ["With 2% less and more volume (steps of 0.02 in ln V), and the shape and atoms relaxed, the pressure changes by +1.33 and −1.20 GPa, which is a bulk modulus of 63.4 GPa. Each 1% of volume changes a by 0.28% and c by 0.45%.", "The r²SCAN gap changes by +29 meV when squeezed and by −32 meV when stretched, so dE/d ln V is −1.54 eV and dE/dP is 24.3 meV per GPa.", "The gap stays direct, so the least direct gap has nearly the same slope."]}, "run_times": {"this_property": ["r²SCAN relaxation in a fixed cell, 5 runs (12 atoms, 240 k-points): from 7 s (1 step) to 12 s (5 steps) on 16 vCPUs (AMD EPYC), summing to 46 s.", "r²SCAN single point with band energies, 3 runs (12 atoms, bands at 24 k-points): from 8 s (72 k-points) to 9 s (75 k-points) on 4 vCPUs (AMD EPYC), summing to 25 s.", "Together these used 14 vCPU-minutes."]}}